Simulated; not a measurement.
{"formula": "LaSc2NiRh2Sn3", "space_group": "Amm2", "property": "electric field gradients and quadrupole couplings", "method": {"name": "r²SCAN", "program": "our DFT code", "known_error": "In our tests on 74 crystals, 83 quadrupole couplings of various elements lay typically 10% from the measured ones, and within 25% four times in five, though small ones can be far off."}, "notes": ["The gradients are for atoms at rest. Vzz is the tensor's principal value of largest size. A coupling is the size of eQVzz/h, for the isotope's tabulated quadrupole moment Q (Stone, IAEA, INDC(NDS)-0833, 2021). A site's number counts its element's sites in the structure's order.", "Spin–orbit coupling is left out, which can move the gradients at and beside Sn. In our tests it moved some heavy elements' by next to nothing, and Bi's in Bi₂Se₃ by over half.", "The gradient at Ni is less sure than the known error says. In our repeats of gradients over 0.3 × 10²¹ V/m² that passed our other checks, our DFT code's and VASP's sizes differed by over a quarter at 17 of 48 sites of Ni and 12 of 44 of Ir, against 4% of all others."], "caution": "Some of these results are doubtful; see the notes after them.", "structure": {"cell": {"a": 3.671, "b": 12.952, "c": 7.508}, "sites": [["La", "2a", 0, 0, 0], ["Sc", "4d", 0, 0.2024, 0.3871], ["Ni", "2a", 0, 0, 0.5872], ["Rh", "4e", 0.5, 0.171, 0.0849], ["Sn", "2b", 0.5, 0, 0.3444], ["Sn", "4e", 0.5, 0.1342, 0.7089]], "relaxed_in": "r²SCAN", "starting_structure": "a calculated one from the Open Quantum Materials Database"}, "values": {"sites": {"La": {"Vzz_1e21_V_per_m2": 1.84, "asymmetry": 0.96, "isotope": "139La", "quadrupole_coupling_size_MHz": 9.15, "highest_NQR_line_MHz": 1.77}, "Sc": {"Vzz_1e21_V_per_m2": 2.15, "asymmetry": 0.1, "Vzz_axis": "towards a neighbouring Ni", "isotope": "45Sc", "quadrupole_coupling_size_MHz": 11.4, "highest_NQR_line_MHz": 2.45}, "Ni": {"Vzz_1e21_V_per_m2": 4.55, "asymmetry": 0.14, "isotope": "61Ni", "quadrupole_coupling_size_MHz": 17.8, "highest_NQR_line_MHz": 8.94}, "Rh": {"Vzz_1e21_V_per_m2": 15.3, "asymmetry": 0.15}, "Sn1": {"Vzz_1e21_V_per_m2": -3.16, "asymmetry": 0.54}, "Sn2": {"Vzz_1e21_V_per_m2": -13.1, "asymmetry": 0.27}}}, "ground_state": {"method": "r²SCAN", "program": "our DFT code", "energy_above_hull_meV_per_atom": 94, "magnetic_order": "none"}, "notes_on_the_results": {"notes": ["Among the atoms of Sc, Vzz lies along 2 different directions.", "At La, Ni, Rh, Sn1 and Sn2, a coarser mesh of k-points may change the gradient by up to a quarter, or by 0.04 × 10²¹ V/m² where it is small.", "Where the asymmetry is near 1, Vzz's sign and axis say little."]}, "run_times": {"this_property": ["Our DFT code, r²SCAN single point with electric field gradients, 2 runs (9 atoms): 27 s (1,080 k-points) and 49 s (2,304 k-points) on 16 vCPUs (AMD EPYC)."]}}